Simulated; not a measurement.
{"formula": "Ta4GaGe", "space_group": "P4/mcc", "property": "orbital make-up of the electronic states", "method": {"name": "r²SCAN, with Löwdin's projections of the states", "program": "our DFT code", "known_error": "In our tests on 61 crystals, our DFT code and VASP agreed within 0.05 eV on a centre and 1 point on a share nine times in ten, but another choice of orbitals often changes a share by 10 to 60% of itself, and typically moves a centre by 0.1 eV, or by 0.3 for an early metal's d and 0.7 for a metal's p."}, "notes": ["Our DFT code projects the states on free atoms' orbitals, made orthogonal by Löwdin's method, and our own script averages over energy, so counts and shares are approximate.", "A shell's centre is the mean energy of the middle 80% of its filled states, over all its element's atoms, and its marks are the means around their 10% and 90% points. Its count includes its share of the bonds, so a formally empty shell has one too.", "Energies are from the Fermi level, and states are counted down to −17 eV. A shell may have gaps between its marks, so its centre is a mean and needn't be a level. Weight in a distant band can pull a mark far out, and the centre too.", "Densities of states are of both spins, and are converged to about 5%, except beside narrow peaks and in dips. Those at the Fermi level are averaged over about 0.1 eV, so beside a steep edge they take in its tail.", "The rest of the states lies in shells that aren't named, such as most elements' outer s, or in no orbital, as between the atoms. Most metals' empty p shells aren't projected on, so their neighbours' counts and shares take in part of that weight.", "These states are calculated without spin–orbit coupling, which would split Ta 5d."], "values": {"filled_shells": {"Ta 5d": {"electrons_per_atom": 4.0, "centre_eV": -2.42, "lower_mark_eV": -5.6, "upper_mark_eV": -0.7}, "Ga 4s": {"electrons_per_atom": 1.0, "centre_eV": -7.91, "lower_mark_eV": -10.0, "upper_mark_eV": -3.6}, "Ga 4p": {"electrons_per_atom": 2.5, "centre_eV": -3.74, "lower_mark_eV": -7.6, "upper_mark_eV": -1.6}, "Ge 4s": {"electrons_per_atom": 1.2, "centre_eV": -10.32, "lower_mark_eV": -12.5, "upper_mark_eV": -5.0}, "Ge 4p": {"electrons_per_atom": 2.9, "centre_eV": -4.58, "lower_mark_eV": -8.4, "upper_mark_eV": -2.2}}, "states_at_the_fermi_level_per_eV_per_atom": 0.47, "mean_states_per_eV_per_atom_in_ranges_from_the_fermi_level": {"−1.5 to 0 eV": 0.48, "−0.3 to 0 eV": 0.5, "0 to 0.3 eV": 0.53, "0 to 1.5 eV": 0.61}, "shares_at_the_fermi_level_percent": {"Ta 5d": 88, "Ga 4p": 1, "Ge 4p": 1, "the rest": 9}, "states_at_the_fermi_level_per_eV_per_atom_of_its_element": {"Ta 5d": 0.61, "Ga 4s": 0.009, "Ga 4p": 0.041, "Ge 4s": 0.004, "Ge 4p": 0.039}}, "structure": {"cell": {"a": 6.241, "c": 5.155}, "sites": [["Ta", "8m", 0.159, 0.3415, 0], ["Ga", "2a", 0, 0, 0.25], ["Ge", "2c", 0.5, 0.5, 0.25]], "relaxed_in": "r²SCAN", "starting_structure": "a calculated one from the Alexandria database"}, "ground_state": {"method": "r²SCAN", "program": "our DFT code", "energy_above_hull_meV_per_atom": 37, "magnetic_order": "none"}, "notes_on_the_results": {"notes": ["Within 1.5 eV of the Fermi level the density of states, per eV and atom and averaged over about 0.1 eV, is highest (0.77) at the lower end of that range. Within 1.5 eV of the Fermi level it is lowest (0.32) at −0.95 eV."]}, "run_times": {"this_property": ["Our DFT code, r²SCAN single point with density of states (12 atoms, 252 k-points, 1,573-point k-mesh for the density of states): 24 s on 16 vCPUs (AMD EPYC)."]}}